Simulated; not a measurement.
{"formula": "LiBaAgGeS4", "space_group": "I-4", "property": "effective masses", "method": {"name": "r²SCAN without spin–orbit coupling or phonons, as the bare bands' conductivity masses, averaged over each edge's carriers at 300 K", "program": "The DFT code and BoltzTraP2 26.3.1", "known_error": "In our tests against HSE06 with spin–orbit coupling, r²SCAN's mean masses were 8% off for the electrons of 12 semiconductors and 13% off for the holes of nine, which were mostly too light."}, "notes": ["A carrier's mass is the harmonic mean over directions.", "The distance to the next band is the least at one k-point, among the states within 0.1 eV of the edge.", "Coordinates of k are in the reciprocal axes of the conventional cell.", "The remaining notes are on the crystal's structure and ground state.", "r²SCAN puts Cu's and Ag's filled d levels too high, so such a compound's gap is typically 0.6 to 1.1 eV too narrow, and can close."], "structure": {"cell": {"a": 6.73, "c": 8.157}, "sites": [["Li", "2a", 0, 0, 0], ["Ag", "2b", 0, 0, 0.5], ["Ba", "2c", 0, 0.5, 0.25], ["Ge", "2d", 0, 0.5, 0.75], ["S", "8g", 0.1832, 0.3025, 0.9068]], "relaxed_in": "r²SCAN", "starting_structure": "a calculated one from the Open Quantum Materials Database"}, "values": {"electron_mass_mₑ": 0.49, "electron_masses_by_direction_mₑ": {"in the ab plane": 0.52, "along c": 0.43}, "electron_density_of_states_mass_mₑ": 0.48, "effective_density_of_conduction_states_at_300_K_per_cm3": 8.3e+18, "conduction_bottom_at": "zone-boundary point k = (0, 0, 1)", "distance_to_the_next_conduction_band_eV": 1.93, "hole_mass_mₑ": 0.92, "hole_masses_by_direction_mₑ": {"in the ab plane": 0.82, "along c": 1.2}, "hole_density_of_states_mass_mₑ": 0.89, "effective_density_of_valence_states_at_300_K_per_cm3": 2.1e+19, "valence_top_at": "zone-boundary point k = (0, 0, 1)", "distance_to_the_next_valence_band_eV": 1.05}, "ground_state": {"method": "r²SCAN", "program": "dft", "energy_above_hull_meV_per_atom": 0, "magnetic_order": "none"}, "run_times": {"this_property": ["r²SCAN single point with band energies, 4 runs (8 atoms, 4×4×4 k-mesh): from 14 s (bands at 24 k-points) to 25 s (bands at 103 k-points) on 4 vCPUs (Intel Xeon), summing to 80 s.", "r²SCAN single point with band energies, 2 runs (8 atoms, 4×4×4 k-mesh, bands at 320 k-points): 13 to 19 s each on 16 vCPUs (Intel Xeon).", "BoltzTraP2, band interpolation and Boltzmann transport (8 atoms, 2 bands, 224 irreducible k-points): 9 s on 4 vCPUs (Intel Xeon).", "Together these used 14 vCPU-minutes."]}}